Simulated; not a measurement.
{"formula": "CuHg2BS4", "space_group": "I-4", "property": "band gap under pressure", "method": {"name": "r²SCAN, from cells of slightly less and more volume with the shape and atoms relaxed, at 0 K", "program": "our DFT code", "known_error": "In our tests of r²SCAN on nine mostly stiff crystals without moments, the gap's dE/d ln V was on average 1.0 eV from the measured one and its dE/dP 7 meV per GPa, though a soft crystal's error per GPa can be many times that."}, "notes": ["The remaining notes are on the crystal's structure and ground state.", "The ground state's two gaps alone don't show whether spin–orbit coupling has inverted the bands.", "r²SCAN puts Cu's and Ag's filled d levels too high, so such a compound's gap is typically 0.6 to 1.1 eV too narrow, and can close."], "caution": "Some of these results are doubtful; see the notes after them.", "structure": {"cell": {"a": 5.493, "c": 10.195}, "sites": [["Cu", "2a", 0, 0, 0], ["Hg", "2b", 0, 0, 0.5], ["Hg", "2c", 0, 0.5, 0.25], ["B", "2d", 0, 0.5, 0.75], ["S", "8g", 0.1786, 0.2794, 0.8638]], "relaxed_in": "r²SCAN", "starting_structure": "a calculated one from the Alexandria database"}, "values": {"gap_slope_with_pressure_meV_per_GPa": 40.1, "gap_slope_with_log_volume_eV": -3.23, "least_direct_gap_slope_with_log_volume_eV": -3.23, "hydrostatic_bulk_modulus_GPa": 80.6}, "ground_state": {"method": "r²SCAN", "program": "our DFT code", "energy_above_hull_meV_per_atom": 34, "band_gap_eV": 0.44, "band_gap_with_spin_orbit_eV": 0.43, "magnetic_order": "none"}, "repeats": [{"of": "a calculation under pressure", "report": ["This is VASP's calculation of the response to pressure, in r²SCAN, after the crystal was relaxed again.", "Under pressure: with 2% less and more volume (steps of 0.02 in ln V), and the shape and atoms relaxed, the pressure changes by +1.68 and −1.55 GPa, which is a bulk modulus of 80.8 GPa.", "The r²SCAN gap changes by +64 meV when squeezed and by −65 meV when stretched, so dE/d ln V is −3.23 eV and dE/dP is 40.0 meV per GPa.", "The gap stays direct, so the least direct gap has the same slope.", "To allow for noise, this repeat takes a kink 1.5 times as large as a first run would. It may leave a strained cell's shape less fully relaxed, and doesn't refine its search for the band edges."], "run_times": {"this_calculation": ["The learned potential PET-OMat, finite-difference Hessian to precondition DFT's relaxation, 4 runs (8 atoms): 8 s each on 4 vCPUs (Intel Xeon), summing to 32 s."]}}], "notes_on_the_results": {"notes": ["With 2% less and more volume (steps of 0.02 in ln V), and the shape and atoms relaxed, the pressure changes by +1.69 and −1.54 GPa, which is a bulk modulus of 80.6 GPa. Each 1% of volume changes a by 0.28% and c by 0.45%.", "The r²SCAN gap changes by +65 meV when squeezed and by −64 meV when stretched, so dE/d ln V is −3.23 eV and dE/dP is 40.1 meV per GPa.", "The gap stays direct, so the least direct gap has nearly the same slope.", "Spin–orbit coupling may invert the bands, and these values, which leave it out, could then be far off."]}, "run_times": {"this_property": ["Our DFT code, r²SCAN relaxation in a fixed cell, 5 runs (8 atoms, 245 k-points): from 6 s (1 step) to 9 s (3 steps) on 16 vCPUs (AMD EPYC), summing to 37 s.", "Our DFT code, r²SCAN single point with band energies, 3 runs (8 atoms, bands at 24 k-points): from 10 s (128 k-points) to 12 s (144 k-points) on 4 vCPUs (AMD EPYC), summing to 34 s.", "Together these used 12 vCPU-minutes."]}}